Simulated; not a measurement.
{"property": "capture of carriers at a defect's level", "host": "α-quartz SiO₂", "formula": "SiO2", "space_group": "P3_221", "defect": "P on a site of O", "symbol": "P_O", "level": "(+3/+2)", "series": ["Capture at the levels of P_O in α-quartz SiO₂", "Capture at the (+3/+2) level of P_O in α-quartz SiO₂, alone and with a neighbouring defect", "Capture at the (+3/+2) level of defects on a site of O in α-quartz SiO₂", "Capture at the (+3/+2) level of P on an anion's site, in several hosts"], "method": "Every value is calculated by DFT, and not measured, in our plane-wave PAW DFT code. Each is under its method's name: the screened hybrid HSE06; DD-r²SCAN, which is r²SCAN with a share of 1/ε∞ = 0.417 of unscreened exact exchange; the middle-range hybrid HISS; or plain r²SCAN, whose gap is too narrow. The cell has 144 sites, on r²SCAN's lattice, with one mean-value k-point and smooth cutoffs centred on 510 eV (HSE06 and HISS) and 540 eV (DD-r²SCAN and r²SCAN). Each charge's start came from a search of many sites, shapes and spins in r²SCAN and HSE06. HSE06 relaxed those starts. To find two states that a downhill path joins, one charge's structure is then given the other charge and relaxed. Each method relaxed both states at those spins, and followed each along the line through the minima, with closed shells kept unpolarised. Lower electronic states were searched for at both minima's structures, and not at the other points. The points take a looser SCF tolerance than the default, which moved a test's energy by under 0.2 meV. Where the carrier leaves its orbital on the defect, the difference of the two curves is extended as a straight line. Levels have Kumagai and Oba's correction (Phys. Rev. B 89, 195205), and count from that method's own band edges. The ions beyond the cell are added, as a second vibration that a point charge displaces, to the relaxation energies, Huang–Rhys factors, light, barriers and cross-sections. Cross-sections follow Alkauskas, Yan and Van de Walle (Phys. Rev. B 90, 075202), on each method's anharmonic curves. All take HSE06's electron–phonon coupling with the bands within 26 meV of the edge, uncorrected for the cell's charge, and a point charge's Sommerfeld factor at HSE06's harmonic mean mass. That analysis is by our own code. There is no spin–orbit coupling, dispersion term, vibrational entropy or narrowing of the gap by vibrations.", "lab_check": {"result": "This kind missed most of the marks that were set before it was compared with measurements. Only its levels passed. The figures are HSE06's, mostly for Si, Ge and GaN, and no gate oxide or silicon nitride was checked.", "levels": "Passed in HSE06 and DD-r²SCAN, and missed in the other two. 55 of 57 were found, and missed by 0.13 eV on average (10% of the gap), and by up to 0.67. DD-r²SCAN's missed by 0.13, HISS's by 0.18 and r²SCAN's by 0.28. Differences within a host missed by 0.14 eV, which is 90% of their mean size, though those over 0.2 eV had the right sign in 93% of pairs. The only three in oxides (Ga₂O₃ and ZnO) were all about 0.4 eV too shallow (34 to 71% of their depth). HSE06's gaps of GaN and AlN are 8% too narrow, and the other hybrids' 5 to 16% too wide. Oxides' gaps may be further off.", "relaxation_energies": "Missed. 20 were too large by 0.17 eV on average (53% of the measured mean), as an offset and not a factor, and the other hybrids' were larger still. In GaN about 0.07 eV of that comes from how the measured ones are defined. Changes within a host were good to 28%, and those over 0.1 eV had the right sign in 96% of pairs. Ten phonon energies were 37% too low, largely as they leave out the ions beyond the cell.", "light": "Missed. All 16 energies were too low, by 0.45 eV on average (17%; DD-r²SCAN's missed by 12% and HISS's by 11%) and by up to 1.3 in ZnO, though changes over 0.2 eV within a host all had the right sign. Ten widths in GaN were within 11% on average, but their order was unreliable.", "cross_sections": "Missed badly. 30 of 44 got a value. The 16 that release under three times their relaxation energy were off by a median factor of 10, and by up to 10⁵. The other 14 were off by a median factor of about 6,000, and by up to 10¹⁰ or more, nearly all too low, as were all 7 at attractive centres.", "barriers": "Missed. The cross-sections' own had a value for only 11, which missed by 0.02 eV on average, or as much as their size. Of the 16 classical barriers on the curves, 8 were under 0.1 eV, and the rest were 0.12 to 2.3 eV. So a high barrier or a small cross-section here doesn't show that the real capture is slow."}, "known_error": "A random sample, of 69 levels of 25 defects, was repeated in HSE06 in a cell about twice as large, at one k-point. In gaps over 2 eV the levels moved by 0.3% of the gap on average, the relaxation energies by 1.5% of their mean and the barriers by 5% of theirs. In narrower gaps those were 1.3%, 7% and 27%, the last mostly in a few cases. Cross-sections typically moved under twofold, but at worst by over 10⁵ (in Ge). By the later, fuller set of those repeats, about one in nine distances between the minima, and one in seven Huang–Rhys factors, moved by 10% or more. Searching 26 crossings in all coordinates changed their barriers by about 20% of their mean, and lowered 5 by over 0.1 eV. In a small cell, VASP's HSE06 repeated 172 sums of the two relaxation energies to 0.3% of their mean in the wider gaps, and to 0.5% in the narrower. In one more it ended in another electronic state, and was 55% higher. A barrier that rests on an extended curve is rough. Searching 47 defects again, with three times the random moves, found a state that was over 0.1 eV lower at 5 of their 154 stable charges (3%), all in oxides.", "definitions": "Q is the mass-weighted distance along the straight line from the higher charge's minimum (x = 0) to the lower's (x = 1). A charge's relaxation energy is its energy at the other's structure above its own minimum. Its phonon energy is from the cell's curvature along Q about that minimum, and its Huang–Rhys factor counts the phonons in its relaxation. A barrier on the curves is the least classical energy at which the two states meet, with the carrier at its band's edge. Tunnelling or a crossing off the line can make a real activation energy far lower, and a repulsive centre's field adds to it. Marcus's is (released − λ)²/4λ, for the mean relaxation energy λ, where the two are within twofold. A capture is inverted if it releases more than the final charge's relaxation energy. Light's energies are vertical ones, between the level and that band's edge. They're given where they lie in the gap and both charges keep the carrier on the defect, and don't show that it glows. A width is at half height, for a Gaussian. It takes one vibration along the line for all those in the cell, and so is narrower than they would give wherever soft and stiff ones both take part. A cross-section is for direct capture by many phonons alone, into one final structure, and is the coefficient over √(3kT/m), with the density-of-states mass. It leaves out capture through excited or hydrogen-like states, other vibrations, Auger capture and light, so a real one can be far larger. The carrier is taken to be in its band, though many oxides trap holes by themselves. A host's atom between the sites, with an empty site beside it, has sometimes just swung aside by about 1 Å, with its bonds whole. A small v is a vacancy.", "notes_with_values_in_HSE06_unless_they_name_another_method": ["Some of these results are doubtful; see the notes after them."], "band_gap_eV": {"HSE06": 7.82, "DD-r²SCAN": 10.58, "HISS": 8.97, "r²SCAN": 6.61}, "level_above_valence_band_eV": {"HSE06": 1.27, "DD-r²SCAN": 2.69, "HISS": 1.83, "r²SCAN": 0.27}, "distance_between_the_minima_u½Å": {"HSE06": 6.87, "DD-r²SCAN": 7.03, "HISS": 7.02, "r²SCAN": 6.87}, "longest_move_of_an_atom_Å": {"HSE06": 0.93, "DD-r²SCAN": 0.89, "HISS": 0.91, "r²SCAN": 0.94}, "part_of_each_relaxation_energy_from_ions_beyond_the_cell_eV": 0.33, "states": [{"charge": 3, "net_spin_μB": 0, "structure_in_HSE06": "One Si lies between the sites, with 4 O at 1.58 to 1.78 Å. One P lies between the sites, with 2 O at 1.79 to 1.80 Å and 1 Si at 2.41 Å. A 4-fold site of Si is empty, 1.53 Å from the Si and 2.45 Å from the P. A 2-fold site of O is empty, 3.15 Å from the Si and 1.76 Å from the P. The two empty sites are 1.62 Å apart. Those two atoms are 3.72 Å apart.", "relaxation_energy_eV": {"HSE06": 1.97, "DD-r²SCAN": 2.15, "HISS": 2.11, "r²SCAN": 1.67}, "phonon_energy_meV": {"HSE06": 43, "DD-r²SCAN": 45, "HISS": 45, "r²SCAN": 41}, "Huang_Rhys_factor": {"HSE06": 41.0, "DD-r²SCAN": 44.0, "HISS": 43.0, "r²SCAN": 36.0}}, {"charge": 2, "net_spin_μB": 1, "structure_in_HSE06": "One Si lies between the sites, with 4 O at 1.58 to 1.79 Å. One P lies between the sites, with 1 O at 1.82 Å and 1 Si at 2.31 Å. A 4-fold site of Si is empty, 1.48 Å from the Si and 2.14 Å from the P. A 2-fold site of O is empty, 3.09 Å from the Si and 1.20 Å from the P. The two empty sites are 1.62 Å apart. Those two atoms are 3.45 Å apart.", "relaxation_energy_eV": {"HSE06": 2.66, "DD-r²SCAN": 2.91, "HISS": 2.87, "r²SCAN": 2.61}, "phonon_energy_meV": {"HSE06": 21, "DD-r²SCAN": 21, "HISS": 21, "r²SCAN": 21}, "Huang_Rhys_factor": {"HSE06": 110.0, "DD-r²SCAN": 120.0, "HISS": 120.0, "r²SCAN": 110.0}}], "electron_capture": {"reaction": "P_O(+3) + e⁻ → P_O(+2)", "centre": "attractive", "energy_released_eV": {"HSE06": 6.56, "DD-r²SCAN": 7.89, "HISS": 7.14, "r²SCAN": 6.34}, "barrier_on_the_curves_eV": {"HSE06": "over 2.5", "DD-r²SCAN": "over 2.5", "HISS": "over 2.5", "r²SCAN": "over 2.5"}, "Marcus's_barrier_eV": {"HSE06": 1.94, "DD-r²SCAN": "over 2.5", "HISS": 2.17, "r²SCAN": 2.05}, "emitted_light_eV": {"HSE06": 3.89, "DD-r²SCAN": 4.98, "HISS": 4.27, "r²SCAN": 3.73}, "its_width_at_0_K_eV": {"HSE06": 0.59, "DD-r²SCAN": 0.61, "HISS": 0.6, "r²SCAN": 0.59}, "absorbed_light_that_frees_the_carrier_eV": {"DD-r²SCAN": 10.04}, "doubts_on_the_cross_section": "An attractive centre often captures much faster through its hydrogen-like states.", "direct_multiphonon_cross_section_at_300_K_cm²": {"HSE06": "under 1e-24", "DD-r²SCAN": "under 1e-24", "HISS": "under 1e-24", "r²SCAN": "under 1e-24"}, "in_HSE06": {"coupling_eV_per_u½Å": 0.027, "coupling_taken_at": "P_O(+2)", "Sommerfeld_factor_at_300_K": 76.0}}, "hole_capture": {"reaction": "P_O(+2) + h⁺ → P_O(+3)", "centre": "repulsive", "energy_released_eV": {"HSE06": 1.27, "DD-r²SCAN": 2.69, "HISS": 1.83, "r²SCAN": 0.27}, "barrier_on_the_curves_eV": {"DD-r²SCAN": "not found, as the level stops moving", "HISS": 0.04}, "Marcus's_barrier_eV": {"HSE06": 0.12, "DD-r²SCAN": 0.0, "HISS": 0.04, "r²SCAN": 0.41}, "emitted_light_eV": {"DD-r²SCAN": 0.54}, "absorbed_light_that_frees_the_carrier_eV": {"HSE06": 3.93, "DD-r²SCAN": 5.6, "HISS": 4.7, "r²SCAN": 2.88}, "doubts_on_the_cross_section": "In HISS the curves cross close to the minimum at which the coupling was taken, where a coupling that is linear in the move vanishes, so the cross-section may be off tenfold or more, mostly by being too small. A point charge overstates the repulsion of so heavy or weakly screened a carrier.", "direct_multiphonon_cross_section_at_300_K_cm²": {"HSE06": "under 1e-24", "HISS": "under 1e-24", "r²SCAN": "under 1e-24"}, "in_HSE06": {"coupling_eV_per_u½Å": 0.0041, "coupling_taken_at": "P_O(+2)", "Sommerfeld_factor_at_300_K": 9.7e-17}}, "agreement_between_methods": {"the_level_lies": {"in the gap's lower half": "HSE06, DD-r²SCAN, HISS and r²SCAN"}, "the_lower_barrier_on_the_curves_is": {"the hole's": "HSE06, HISS and r²SCAN"}, "the_electron's_capture_is": {"inverted": "HSE06, DD-r²SCAN, HISS and r²SCAN"}, "the_hole's_capture_is": {"not inverted": "HSE06, HISS and r²SCAN", "inverted": "DD-r²SCAN"}, "range_of_λ_among_the_hybrids_as_percent_of_its_mean": 9}, "atoms_in_HSE06": {"orbital_that_takes_the_carrier": "By Löwdin's projections at x = 0.5 and one k-point, which can make like atoms differ, it has 78% on P1 (mostly p) and 10% on O6 (mostly p), and 0% on the half of the atoms that is furthest from the defect.", "bonds_and_near_distances_that_change_most_Å_from_+3_to_+2": ["O6–P1 1.797 → 2.988", "Si4–O6 1.791 → 1.634", "Si3–O6 1.717 → 1.587", "Si2–P1 2.411 → 2.312", "O5–P1 1.789 → 1.824", "Si3–O7 1.554 → 1.587"], "columns": "atom | place at x = 0, in Å from the defect's middle | move to x = 1, in Å | moments at x = 0 and 1, in μB | Bader charges likewise", "nearest_atoms": ["P1 | 1.81 0.23 -0.17 | -0.52 -0.36 -0.69 | 0.00 0.76 | 0.92 0.17", "Si1 | -1.54 -0.72 1.12 | 0.06 -0.03 -0.03 | 0.00 0.00 | 3.33 3.33", "O1 | -1.78 -1.35 -0.31 | 0.05 -0.06 -0.01 | 0.00 0.00 | -1.67 -1.68", "O2 | -1.85 0.83 1.08 | 0.05 -0.03 -0.03 | 0.00 0.00 | -1.66 -1.66", "O3 | -0.08 -0.95 1.72 | 0.06 -0.01 -0.03 | 0.00 0.02 | -1.68 -1.67", "O4 | -2.48 -1.69 2.29 | 0.04 -0.01 -0.01 | 0.00 0.00 | -1.70 -1.70", "O5 | 3.17 -0.70 -0.86 | -0.13 0.04 -0.05 | 0.00 0.04 | -1.62 -1.62", "Si2 | 1.18 2.02 -1.65 | -0.01 0.01 0.01 | 0.00 0.05 | 3.13 3.14", "O6 | 3.21 1.09 0.56 | 0.21 0.16 0.16 | 0.00 0.02 | -1.61 -1.67", "Si3 | 4.46 0.09 -0.07 | -0.17 0.07 0.03 | 0.00 0.01 | 3.33 3.34", "Si4 | 3.27 2.25 1.92 | 0.08 0.06 0.04 | 0.00 0.00 | 3.33 3.35", "O7 | 5.34 0.72 -1.19 | -0.11 -0.05 -0.03 | 0.00 0.00 | -1.66 -1.67", "O8 | 4.78 2.17 2.38 | 0.03 0.29 0.21 | 0.00 0.00 | -1.66 -1.67"]}, "curves_in_HSE06": {"columns": "x | Q in u½Å | the cell's energy in eV above its own minimum, of P_O(+3) | of P_O(+2). Brackets mark a point that the curve leaves out, as one charge's electrons are changing their state there or before it, and a dash one that wasn't obtained.", "points": ["-0.37 | -2.51 | 2.674 | 5.957", "-0.29 | -2.02 | 1.462 | 4.639", "-0.21 | -1.46 | 0.640 | 3.667", "-0.15 | -1.01 | 0.265 | 3.134", "0.00 | 0.00 | 0.000 | 2.332", "0.12 | 0.86 | 0.114 | 1.769", "0.25 | 1.72 | 0.367 | 1.265", "0.38 | 2.58 | 0.668 | 0.858", "0.50 | 3.44 | 0.959 | 0.548", "0.62 | 4.30 | 1.204 | 0.315", "0.75 | 5.16 | 1.387 | 0.146", "0.88 | 6.02 | 1.522 | 0.039", "1.00 | 6.87 | 1.640 | 0.000", "1.24 | 8.53 | 1.955 | 0.166", "1.45 | 9.98 | 2.434 | 0.622", "1.66 | 11.44 | 3.158 | 1.413", "1.88 | 12.94 | (4.164) | 2.605"]}, "host_crystal": {"primitive_cell_Å": ["4.9192 0.0000 0.0000", "-2.4596 4.2602 0.0000", "0.0000 0.0000 5.4160"], "supercell_matrix": [[-2, 1, 0], [-2, -3, 0], [2, 1, 2]], "nearest_image_Å": 13, "means_over_directions_in_r²SCAN": {"optical_permittivity": 2.4, "static_permittivity": 4.5, "mean_longitudinal_optical_phonon_meV": 124}, "masses_of_one_band_and_valley_in_HSE06": {"electron": {"density_of_states": 0.49, "harmonic_mean": 0.49}, "hole": {"density_of_states": 4.2, "harmonic_mean": 3.0}}}, "notes_on_the_results": {"notes_with_values_in_HSE06_unless_they_name_another_method": ["In P_O(+3), P has left its site.", "P_O(+3) is never the lowest charge (a negative U), by at least 0.25 eV: +4 and +2 are equal at 1.50 eV from the valence band's edge.", "At the other charge's structure P_O(+3) has a lower electronic state than the one whose values are given: by 0.06 eV in HSE06 (net spin 0 μB), 0.21 eV in DD-r²SCAN (net spin 0 μB), 0.11 eV in HISS (net spin 0 μB) and 0.06 eV in r²SCAN (net spin 0 μB).", "In P_O(+2), P has left its site.", "In HSE06, DD-r²SCAN, HISS and r²SCAN the charge correction of P_O(+3) is large or fits poorly, so the level is less sure.", "In HSE06, DD-r²SCAN, HISS and r²SCAN an atom moves by over 0.6 Å, so one straight vibration describes the change only roughly.", "In DD-r²SCAN the level stops moving along the line before it reaches the valence band. An excited state, which an extended curve may follow, or other motions could still take it there, so this doesn't show that holes are captured slowly.", "A level that involves a strongly relaxed state can depend on the cell. "]}, "run_times": ["HSE06 relaxation and search for lower electronic states in our DFT code, 3 runs (144 atoms): 17 to 28 s each on one H200.", "HSE06 in our DFT code: both charges' relaxations, the points of both curves, and the searches for lower electronic states (144 atoms): 149 s on one H200.", "HSE06 relaxation of the perfect supercell, and band edges in the primitive cell, in our DFT code (144 atoms): 15 s on one H200.", "HSE06 electron–phonon couplings with the band edges in our DFT code (144 atoms): 107 s on one H200.", "DD-r²SCAN in our DFT code: both charges' relaxations, the points of both curves, and the searches for lower electronic states (144 atoms): 242 s on one H200.", "DD-r²SCAN relaxation of the perfect supercell, and band edges in the primitive cell, in our DFT code (144 atoms): 14 s on one H200.", "HISS in our DFT code: both charges' relaxations, the points of both curves, and the searches for lower electronic states (144 atoms): 227 s on one H200.", "HISS relaxation of the perfect supercell, and band edges in the primitive cell, in our DFT code (144 atoms): 24 s on one H200.", "r²SCAN in our DFT code: both charges' relaxations, the points of both curves, and the searches for lower electronic states (144 atoms): 600 s on 32 vCPUs (AMD EPYC).", "r²SCAN relaxation of the perfect supercell, and band edges in the primitive cell, in our DFT code (144 atoms): 10 s on 32 vCPUs (AMD EPYC)."]}